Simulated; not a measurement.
{"formula": "Ba2UO2(PO4)2", "space_group": "C2/m", "property": "electric field gradients and quadrupole couplings", "method": {"name": "r²SCAN", "program": "dft", "known_error": "In our tests on 74 crystals, 83 quadrupole couplings of various elements lay typically 10% from the measured ones, and within 25% four times in five, though small ones can be far off."}, "notes": ["The gradients are for atoms at rest. Vzz is the tensor's principal value of largest size. A coupling is the size of eQVzz/h, for the isotope's tabulated quadrupole moment Q (Stone, IAEA, INDC(NDS)-0833, 2021). A site's number counts its element's sites in the structure's order. The gradients are calculated with harder PAW data than usual, which can change the gradients at elements other than U by about a tenth.", "Spin–orbit coupling is left out, which can move the gradients at and beside U. In our tests it moved some heavy elements' by next to nothing, and Bi's in Bi₂Se₃ by over half.", "The remaining notes are on the crystal's structure and ground state.", "A real form can lie above another if it is made at high pressure or temperature. DFT can also misrank two forms, as r²SCAN puts rutile above anatase, and hcp Co above bcc.", "Where empty 5f levels set the gap, that in r²SCAN can be far narrower than a hybrid functional's, and we haven't tested it against measurement.", "With spin–orbit coupling a gap in r²SCAN is usually too narrow, so it needn't be nearer the real one than the gap without."], "caution": "Some of these results are doubtful; see the notes after them.", "values": {"sites": {"Ba": {"Vzz_1e21_V_per_m2": 7.71, "asymmetry": 0.13, "isotope": "137Ba", "quadrupole_coupling_size_MHz": 44.0, "highest_NQR_line_MHz": 22.1}, "U": {"Vzz_1e21_V_per_m2": 92.8, "asymmetry": 0.65, "Vzz_axis": "towards a neighbouring O"}, "P": {"Vzz_1e21_V_per_m2": -3.08, "asymmetry": 0.83}, "O1": {"Vzz_1e21_V_per_m2": 0.49, "asymmetry": 0.66, "isotope": "17O", "quadrupole_coupling_size_MHz": 0.306, "highest_NQR_line_MHz": 0.086}, "O2": {"Vzz_1e21_V_per_m2": 7.04, "asymmetry": 0.15, "isotope": "17O", "quadrupole_coupling_size_MHz": 4.36, "highest_NQR_line_MHz": 1.3}, "O3": {"Vzz_1e21_V_per_m2": 7.4, "asymmetry": 0.24, "isotope": "17O", "quadrupole_coupling_size_MHz": 4.58, "highest_NQR_line_MHz": 1.36}, "O4": {"Vzz_1e21_V_per_m2": 7.44, "asymmetry": 0.2, "isotope": "17O", "quadrupole_coupling_size_MHz": 4.6, "highest_NQR_line_MHz": 1.37}}}, "structure": {"cell": {"a": 12.634, "b": 5.457, "c": 7.004, "beta": 103.1}, "sites": [["Ba", "4i", 0.3382, 0, 0.2942], ["U", "2a", 0, 0, 0], ["P", "4i", 0.3518, 0, 0.7758], ["O", "4i", 0.0302, 0, 0.7625], ["O", "4i", 0.244, 0, 0.6264], ["O", "4i", 0.4486, 0, 0.6811], ["O", "8j", 0.1425, 0.2733, 0.0845]], "relaxed_in": "r²SCAN", "starting_structure": "a measured one from the Crystallography Open Database"}, "ground_state": {"method": "r²SCAN", "program": "dft", "energy_above_hull_meV_per_atom": 6, "magnetic_order": "none"}, "notes_on_the_results": {"notes": ["Where the asymmetry is near 1, Vzz's sign and axis say little.", "The remaining notes are on the crystal's structure and ground state.", "The crystal lies 6 meV per atom above another structure of this formula, a measured one (COD 4340351) in space group P-1."]}, "run_times": {"this_property": ["r²SCAN single point with electric field gradients (15 atoms, 192 k-points, 800 eV cutoff): 17 s on 16 vCPUs (AMD EPYC)."]}}